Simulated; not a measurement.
{"formula": "Au3Ga2Sn", "space_group": "Pmma", "property": "electric field gradients and quadrupole couplings", "method": {"name": "r²SCAN", "program": "dft", "known_error": "These runs use's own PAW data, which differ from the ground state's."}, "notes": ["The gradients are for atoms at rest. Vzz is the tensor's principal value of largest size. A coupling is the size of eQVzz/h, for the isotope's tabulated quadrupole moment Q (Stone, IAEA, INDC(NDS)-0833, 2021). A site's number counts its element's sites in the structure's order.", "Spin–orbit coupling is left out, which can move the gradients at and beside Au and Sn. In our tests it moved some heavy elements' by next to nothing, and Bi's in Bi₂Se₃ by over half."], "caution": "Some of these results are doubtful; see the notes after them.", "structure": {"cell": {"a": 5.606, "b": 4.236, "c": 10.34}, "sites": [["Au", "2a", 0, 0, 0], ["Au", "4j", 0.002, 0.5, 0.2962], ["Ga", "2e", 0.25, 0, 0.2264], ["Ga", "2f", 0.25, 0.5, 0.9229], ["Sn", "2e", 0.25, 0, 0.5749]], "relaxed_in": "r²SCAN", "starting_structure": "a calculated one from the Alexandria database"}, "values": {"sites": {"Au1": {"Vzz_1e21_V_per_m2": 22.3, "asymmetry": 0.87, "Vzz_axis": "along c", "isotope": "197Au", "quadrupole_coupling_size_MHz": 294, "highest_NQR_line_MHz": 165}, "Au2": {"Vzz_1e21_V_per_m2": 23.3, "asymmetry": 0.95, "Vzz_axis": "along c", "isotope": "197Au", "quadrupole_coupling_size_MHz": 308, "highest_NQR_line_MHz": 176}, "Ga1": {"Vzz_1e21_V_per_m2": -5.35, "asymmetry": 0.9, "isotope": "69Ga", "quadrupole_coupling_size_MHz": 22.1, "highest_NQR_line_MHz": 12.5}, "Ga2": {"Vzz_1e21_V_per_m2": 4.29, "asymmetry": 0.85, "isotope": "69Ga", "quadrupole_coupling_size_MHz": 17.7, "highest_NQR_line_MHz": 9.89}, "Sn": {"Vzz_1e21_V_per_m2": 7.9, "asymmetry": 0.23}}}, "ground_state": {"method": "r²SCAN", "program": "dft", "energy_above_hull_meV_per_atom": 77, "magnetic_order": "none"}, "notes_on_the_results": {"notes": ["By Löwdin's projections in the DFT code, Au1's d orbitals hold 9.58 electrons, and dxy + dx²−y² − (dxz + dyz)/2 − dz² is −0.04, with z along the axis of Vzz; Au2's d orbitals hold 9.62 electrons, and dxy + dx²−y² − (dxz + dyz)/2 − dz² is −0.06, with z along the axis of Vzz. These counts move charge from anions to cations, so they compare only between sites with like neighbours, and to about 0.03 electron. A positive imbalance makes Vzz more positive, but uneven p orbitals, which aren't counted, often outweigh it.", "The gradient at Au1 and Au2 is less sure than the known error says. Those of linear gold(I) were 11 to 38% too small, and those of square-planar gold(III) up to 1.9 mm/s off, most of all where the measured one is near zero.", "At Ga1, Ga2 and Sn, a coarser mesh of k-points may change the gradient by up to a quarter, or by 0.04 × 10²¹ V/m² where it is small.", "Where the asymmetry is near 1, Vzz's sign and axis say little."]}, "run_times": {"this_property": ["r²SCAN single point with electric field gradients (12 atoms, 792 k-points): 53 s on 4 vCPUs (Intel Xeon).", "r²SCAN single point with electric field gradients on a coarser k-mesh as a check (12 atoms, 378 k-points): 49 s on 4 vCPUs (Intel Xeon).", "r²SCAN single point (12 atoms, 378 k-points): 26 s on 16 vCPUs (Intel Xeon).", "Together these used 14 vCPU-minutes."]}}